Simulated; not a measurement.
{"formula": "Eu2(C5H2O4N2)2(C2O4)·2H2O", "space_group": "C2/c", "property": "a calculation that gave no result", "of": {"calculation": "magnetocrystalline anisotropy", "settings": {"functional": "r2SCAN", "self-consistent": true}}, "method": {"name": "magnetocrystalline anisotropy, for the crystal as relaxed in r²SCAN+rVV10", "program": "dft"}, "notes": ["The remaining notes are on the crystal's structure and ground state.", "r²SCAN puts Eu's filled 4f levels too high, which narrows the gap of a compound of divalent Eu or closes it, and its volume can be 5% too small. It also binds trivalent Eu too weakly, by about 0.6 eV for each Eu atom beyond its usual error, in our test against measurement.", "Beside the open 4f shell of trivalent Ce, Eu or Yb, the gap in r²SCAN+rVV10 usually opens at the 4f levels, and was 4 to 8 times too narrow in our tests on five oxides.", "r²SCAN+rVV10 can choose the wrong magnetic order, or give one to a crystal that really has none."], "caution": "The crystal's structure or ground state is in some doubt; see the notes after the results.", "structure": {"cell": {"a": 21.088, "b": 6.735, "c": 12.999, "beta": 104.47}, "sites": [["Eu", "8f", 0.1491, 0.0638, 0.1198], ["C", "8f", 0.0037, 0.0675, 0.9536], ["C", "8f", 0.0877, 0.4691, 0.2602], ["C", "8f", 0.1302, 0.3886, 0.4273], ["C", "8f", 0.1372, 0.2336, 0.3608], ["C", "8f", 0.1546, 0.4273, 0.5424], ["C", "8f", 0.171, 0.0409, 0.3815], ["O", "8f", 0.0465, 0.101, 0.6187], ["O", "8f", 0.0604, 0.1327, 0.9599], ["O", "8f", 0.1581, 0.3943, 0.0708], ["O", "8f", 0.1711, 0.2845, 0.6063], ["O", "8f", 0.1751, 0.0554, 0.7993], ["O", "8f", 0.1942, 0.0219, 0.9736], ["O", "8f", 0.2366, 0.3972, 0.8092], ["N", "8f", 0.0985, 0.4653, 0.8607], ["N", "8f", 0.1107, 0.2869, 0.2571], ["H", "8f", 0.0643, 0.4403, 0.6929], ["H", "8f", 0.0849, 0.3305, 0.8859], ["H", "8f", 0.2181, 0.3978, 0.7322], ["H", "8f", 0.2167, 0.2753, 0.8292]], "relaxed_in": "r²SCAN+rVV10", "starting_structure": "a measured one from the Crystallography Open Database"}, "ground_state": {"method": "r²SCAN+rVV10", "program": "dft", "energy_above_hull_meV_per_atom": 109, "magnetic_order": "ferromagnetic", "kind_of_order_is_decided_in_this_method": false}, "notes_on_the_results": {"notes": ["The anisotropy is not settled, since the spins' response to spin–orbit coupling comes out unstable. An unstable response may be the method's fault, or the calculated collinear order may be no minimum.", "The remaining notes are on the crystal's structure and ground state.", "Its Eu has a moment of about 6 μB, which marks it as trivalent, or nearly so. The real trivalent ion has no moment in its ground state, since its orbital moment, which is left out here, cancels its spin. r²SCAN+rVV10 also puts its one empty majority-spin 4f level at or just above the Fermi level, which closes any real gap or makes it far too narrow.", "The magnetic order is undecided, since the lowest states are too close to rank with confidence."]}, "run_times": {"this_calculation": ["r²SCAN single point with force-theorem magnetic anisotropy, stopped by an error, 2 runs (80 atoms, 25 k-points, spin-polarised): 6.3 to 6.6 min each on 16 vCPUs (AMD EPYC).", "r²SCAN single point with force-theorem magnetic anisotropy, stopped by an error (80 atoms, 25 k-points, spin-polarised): 7.3 min on 32 vCPUs (AMD EPYC).", "Together these used 7.3 vCPU-hours."]}}